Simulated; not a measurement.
{"formula": "Cu3TaSe4", "space_group": "P-43m", "property": "Seebeck coefficient against doping and temperature", "of": {"carriers": "electrons"}, "method": {"name": "Boltzmann equation at a constant relaxation time, on HSE06's bands with spin–orbit coupling, as our own script fitted them to its levels and r²SCAN's", "program": "The DFT code and BoltzTraP2 26.3.1"}, "notes": ["BoltzTraP2 interpolated the bands from 96 k-points that symmetry leaves distinct, and misses further points near the edges by about 1 meV.", "Each mass is that of one parabolic band with as many electrons and the same conductivity or Seebeck coefficient.", "While one sign of carrier conducts, the coefficient depends on how the relaxation time changes with energy, and not on its length. The second set of values has scattering in proportion to the density of states, which in doped crystals missed measurements by more, nearly always falling short, and sometimes had the wrong sign.", "The highest power factor is sought among the dopings of 10¹⁷ to 10²¹ per cm³ that give the coefficient the carriers' own sign, and leave the Fermi level within 0.5 eV of the gap.", "Doping only moves the Fermi level in the static crystal's bands, which is crude at 10²¹ per cm³. Phonon drag and polarons are left out, and whether the crystal can be so doped or so heated isn't calculated.", "The remaining notes are on the crystal's structure and ground state.", "r²SCAN puts Cu's and Ag's filled d levels too high, so such a compound's gap is typically 0.6 to 1.1 eV too narrow, and can close."], "caution": "Some of these results are doubtful; see the notes after them.", "structure": {"cell": {"a": 5.669}, "sites": [["Cu", "3c", 0, 0.5, 0.5], ["Ta", "1b", 0.5, 0.5, 0.5], ["Se", "4e", 0.2513, 0.2513, 0.2513]], "relaxed_in": "r²SCAN", "starting_structure": "a calculated one from the Materials Project"}, "values": {"net_doping_per_cm3": [1e+18, 1e+19, 1e+20, 1e+21], "seebeck_coefficient_microvolt_per_K": {"300 K": [-630, -432, -237, -74], "600 K": [-704, -506, -308, -118], "900 K": [-740, -542, -343, -148]}, "seebeck_coefficient_with_scattering_by_density_of_states_microvolt_per_K": {"300 K": [-588, -390, -198, -45], "600 K": [-663, -465, -269, -88], "900 K": [-704, -506, -308, -116]}, "conductivity_over_relaxation_time_1e18_per_ohm_m_s": {"300 K": [0.023, 0.23, 2.3, 23], "600 K": [0.022, 0.22, 2.2, 20], "900 K": [0.019, 0.19, 1.9, 17]}, "fermi_level_above_the_conduction_band_bottom_eV": {"300 K": [-0.13, -0.07, 0.0, 0.12], "600 K": [-0.3, -0.19, -0.06, 0.1], "900 K": [-0.5, -0.33, -0.14, 0.07]}, "conductivity_mass_in_electron_masses": {"300 K": [1.2, 1.2, 1.2, 1.3], "600 K": [1.3, 1.3, 1.3, 1.4], "900 K": [1.5, 1.5, 1.5, 1.7]}, "seebeck_mass_in_electron_masses": {"300 K": [2.9, 2.9, 2.8, 2.6], "600 K": [2.6, 2.6, 2.5, 2.2], "900 K": [2.2, 2.2, 2.2, 2.0]}, "highest_power_factor_over_relaxation_time_1e10_W_per_m_K2_s": {"300 K": 16, "600 K": 32, "900 K": 39}, "doping_at_that_power_factor_per_cm3": {"300 K": 3e+20, "600 K": 5e+20, "900 K": 7e+20}, "seebeck_coefficient_at_that_power_factor_microvolt_per_K": {"300 K": -142, "600 K": -171, "900 K": -183}, "gap_of_these_bands_eV": 2.42}, "ground_state": {"method": "r²SCAN", "program": "dft", "energy_above_hull_meV_per_atom": 0, "magnetic_order": "none"}, "notes_on_the_results": {"notes": ["The bands are r²SCAN's, corrected by a fit to HSE06's own levels at 34 k-points. Near the edges the fit misses a point that is left out of it by about 5 meV, on average.", "The bands have a gap of 2.42 eV, against a gap of 1.75 eV in r²SCAN with spin–orbit coupling.", "Within 0.3 eV of their bottom, the conduction bands have minima at X (3 valleys). Valleys with a barrier of under 15 meV between them count as one."], "on_the_method": {"known_error": "In our only tests with gaps over 1 eV in r²SCAN, on three oxides and TiCoSb, whose gaps reach 2.2 eV, it fell short of all 14 measured coefficients, typically by a third."}}, "run_times": {"this_property": ["r²SCAN+SOC single point with band energies, 4 runs (8 atoms, 54 k-points): from 19 s (bands at 4 k-points) to 33 s (bands at 19 k-points) on 4 vCPUs (AMD EPYC), summing to 96 s.", "r²SCAN+SOC single point with band energies, 2 runs (8 atoms, 54 k-points): 16 s (bands at 25 k-points) and 36 s (bands at 84 k-points) on 16 vCPUs (AMD EPYC).", "Gaussian-process model of a hybrid's correction to the bands, 3 runs: 1 to 2 s each on 4 vCPUs (Intel Xeon), summing to 5 s.", "HSE06+SOC single point with band energies, 2 runs (8 atoms, 3×3×3 k-mesh, light settings): 2.5 min (bands at 12 k-points) and 4.5 min (bands at 18 k-points) on 16 vCPUs (AMD EPYC).", "BoltzTraP2, band interpolation and Boltzmann transport (8 atoms, 18 bands, 96 irreducible k-points): 7 s on 4 vCPUs (Intel Xeon).", "BoltzTraP2, band interpolation and search for valleys (8 atoms, 18 bands, 96 irreducible k-points): 3 s on 4 vCPUs (Intel Xeon).", "Together these used 2.2 vCPU-hours."]}}